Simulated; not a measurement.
{"material": "amorphous Hf₄₉Sc₂₄Ta₁₉Mg₈ oxide", "family": "amorphous high-κ oxides", "design": {"base": "Hf", "second": "Sc", "second_percent": 24, "third": "Ta", "third_percent": 19, "fourth": "Mg", "fourth_percent": 8, "nitrogen": 0}, "nominal_atomic_percent": {"Hf": 16.93, "Mg": 2.76, "O": 65.46, "Sc": 8.29, "Ta": 6.56}, "method": "One cell of this glass, which learned potentials quenched from the melt and DFT then relaxed. One cell's values scatter about the glass's. Springs kept the hot anions from pairing. So fast a quench leaves more disorder than a real glass has, and the composition may really crystallise or unmix. VASP then calculated the cells in r²SCAN+rVV10 at one k-point, without spin. A cell counts as relaxed if no force is over 0.15 eV/Å. A learned potential proposes how the ions follow a strain or a field, and directions in which it slides are pinned. That can leave one cell's modulus a fifth too high. The moduli are Voigt's averages, an upper bound. Neighbours are counted within 1.32 times the cation's usual distance to its three nearest anions, and their means are over the cations. The mean bond length averages each kind of bond's median. The formation energy is from the elements' crystals and molecules, whose runs had their own cutoff and k-meshes, with no correction. The electrons' responses are plain r²SCAN's. The spectrum is of independent electrons on a finer mesh, with the empty bands raised by HSE06's shift. Tauc's line is fitted where α is 30,000 to 200,000 per cm, and no gap is given where it ends well below the cells' lowest transitions. The index is at 633 nm, from ε∞ in a finite field, with that spectrum's dispersion.", "check_against_measurements": {"summary": "Against measurements on dense films and bulk glasses of oxides and oxynitrides, this method's mean error, and its root-mean-square error in a change, were: density 1% low and 5% (45 cases); Young's modulus 18% low and 21% (29 cases); index 1% high and 3% (34 cases); dielectric constant κ 3% low and 37% (76 cases); Tauc gap 13% low and 23% (31 cases, and 1 with no value). Over amorphous materials of all sorts, they were 1% high and 2% for 50 bond lengths, and 1% high and 13% for 53 coordination numbers. No formation energy or thermal conductivity was compared.", "properties": {"density": {"bar": "met", "least_change_taken_as_resolved": "12%"}, "Young's modulus": {"bar": "missed, with an error in a change of 21% (23% among films), against a bar of 11% and 64% for predicting no change", "least_change_taken_as_resolved": "26%"}, "refractive index": {"bar": "missed, with an error in a change of 4.1% among films, against a bar of 3.5% and 19% for predicting no change", "least_change_taken_as_resolved": "7%"}, "dielectric constant κ": {"bar": "missed, with an error in a change of 37% (45% among films), against a bar of 15% and 90% for predicting no change", "least_change_taken_as_resolved": "57%"}, "Tauc gap": {"bar": "missed, with an error in a change of 23%, against a bar of 9% and 39% for predicting no change", "least_change_taken_as_resolved": "26%"}, "mean bond length": {"bar": "missed, with an error in a change of 2.7% among films, against a bar of 2% and 22% for predicting no change", "least_change_taken_as_resolved": "4%"}, "mean coordination number": {"bar": "missed, with an error in a change of 13% (15% among films), against a bar of 10% and 69% for predicting no change", "least_change_taken_as_resolved": "17%"}}}, "atoms_in_the_cell": {"Hf": 17, "Mg": 3, "O": 68, "Sc": 9, "Ta": 7}, "density_g_per_cm3": 7.682, "youngs_modulus_gpa": 118.497, "mean_coordination": 6.056, "mean_bond_length_angstrom": 2.079, "formation_energy_ev_per_atom": -3.557, "bulk_modulus_gpa": 119.422, "shear_modulus_gpa": 44.393, "failures": [], "structure_from_the_learned_potential": {"cubic_cell_side_angstrom": 10.853, "positions_angstrom": {"Hf": [[2.626, 7.809, 6.452], [4.543, 6.095, 4.403], [4.447, 6.655, 10.129], [9.781, 5.03, 0.894], [8.07, 9.995, 1.781], [9.908, 4.041, 4.045], [10.371, 1.435, 6.127], [0.608, 1.306, 9.149], [7.674, 1.919, 3.58], [0.331, 9.612, 0.44], [9.038, 7.51, 9.807], [4.462, 8.41, 1.928], [3.355, 9.502, 9.266], [7.291, 6.647, 2.329], [4.88, 0.698, 4.181], [3.443, 2.408, 7.422], [1.407, 6.525, 3.005]], "Mg": [[7.853, 2.571, 0.567], [5.04, 10.145, 6.874], [2.4, 3.266, 4.257]], "O": [[5.066, 1.8, 2.354], [6.85, 9.29, 6.822], [9.172, 8.241, 7.782], [2.7, 5.628, 10.203], [10.159, 5.835, 9.786], [8.426, 4.021, 10.374], [4.069, 10.282, 2.576], [2.842, 3.732, 6.157], [7.763, 7.134, 5.731], [5.698, 7.683, 3.556], [2.815, 7.594, 8.535], [1.616, 10.372, 9.763], [10.396, 0.612, 10.781], [5.402, 3.003, 7.63], [5.066, 9.796, 4.992], [5.751, 7.246, 0.898], [7.851, 4.021, 7.656], [0.932, 8.506, 2.254], [0.215, 3.174, 10.335], [4.583, 7.338, 6.14], [5.243, 4.647, 0.288], [5.188, 5.681, 8.578], [9.649, 1.865, 3.953], [8.087, 3.56, 4.897], [8.953, 5.499, 2.845], [8.412, 6.58, 0.667], [0.894, 4.708, 8.131], [0.455, 0.153, 4.82], [8.039, 8.4, 2.986], [8.386, 1.143, 1.684], [5.79, 5.083, 5.721], [7.541, 6.452, 8.927], [3.362, 6.948, 2.7], [2.518, 6.272, 5.04], [2.908, 1.353, 3.82], [10.084, 10.269, 2.489], [0.71, 7.097, 6.954], [5.916, 5.312, 2.947], [3.881, 4.248, 3.442], [7.005, 3.262, 2.182], [9.093, 9.153, 0.248], [0.28, 3.16, 5.535], [3.431, 8.385, 0.188], [7.005, 10.818, 3.58], [8.387, 0.757, 6.243], [6.362, 10.072, 0.705], [10.016, 3.356, 2.01], [1.497, 0.501, 1.568], [9.908, 5.414, 5.77], [7.585, 10.696, 9.028], [1.555, 1.251, 7.06], [0.994, 4.682, 3.782], [10.102, 2.29, 7.99], [6.099, 2.147, 4.941], [9.472, 9.176, 5.307], [10.32, 10.708, 7.796], [10.728, 7.352, 4.282], [1.878, 8.993, 4.852], [0.241, 8.102, 10.012], [4.051, 0.282, 0.048], [6.354, 2.078, 10.301], [3.165, 2.93, 1.223], [0.757, 5.703, 1.321], [3.062, 9.677, 7.154], [4.085, 1.013, 6.11], [2.496, 2.346, 9.237], [4.76, 0.15, 8.592], [5.208, 8.351, 9.007]], "Sc": [[1.179, 6.511, 9.082], [6.199, 7.205, 7.562], [1.124, 4.96, 6.196], [6.639, 4.473, 9.298], [10.453, 1.414, 1.864], [2.314, 0.044, 5.635], [6.895, 8.925, 4.737], [9.825, 4.066, 8.741], [2.078, 3.809, 10.563]], "Ta": [[3.297, 1.005, 1.629], [5.978, 0.318, 10.046], [9.611, 7.279, 6.023], [5.111, 3.795, 1.996], [8.531, 10.178, 7.469], [6.651, 3.579, 6.25], [0.128, 9.292, 3.949]]}}, "structure_relaxed_by_dft": {"cubic_cell_side_angstrom": 10.824, "positions_angstrom": {"Hf": [[2.646, 7.787, 6.438], [4.535, 6.079, 4.377], [4.423, 6.671, 10.086], [9.771, 4.992, 0.867], [8.042, 9.969, 1.788], [9.891, 4.031, 4.031], [10.343, 1.449, 6.109], [0.585, 1.325, 9.138], [7.663, 1.905, 3.585], [0.326, 9.598, 0.453], [9.026, 7.507, 9.794], [4.489, 8.398, 1.904], [3.327, 9.507, 9.242], [7.292, 6.612, 2.312], [4.86, 0.684, 4.164], [3.427, 2.37, 7.435], [1.42, 6.511, 2.994]], "Mg": [[7.808, 2.544, 0.552], [5.019, 10.129, 6.862], [2.401, 3.242, 4.255]], "O": [[5.05, 1.792, 2.349], [6.827, 9.279, 6.789], [9.148, 8.217, 7.767], [2.701, 5.625, 10.192], [10.139, 5.828, 9.746], [8.376, 4.018, 10.347], [4.064, 10.253, 2.565], [2.85, 3.706, 6.16], [7.739, 7.11, 5.714], [5.696, 7.664, 3.522], [2.847, 7.563, 8.514], [1.582, 10.354, 9.732], [10.35, 0.632, 10.762], [5.378, 3.0, 7.639], [5.028, 9.751, 4.979], [5.745, 7.202, 0.866], [7.826, 4.024, 7.641], [0.924, 8.474, 2.246], [0.168, 3.21, 10.334], [4.601, 7.329, 6.114], [5.238, 4.623, 0.263], [5.175, 5.715, 8.525], [9.646, 1.856, 3.944], [8.093, 3.523, 4.915], [8.93, 5.468, 2.835], [8.416, 6.563, 0.662], [0.904, 4.697, 8.124], [0.444, 0.143, 4.816], [8.037, 8.364, 2.975], [8.366, 1.142, 1.693], [5.76, 5.039, 5.675], [7.529, 6.438, 8.904], [3.368, 6.934, 2.676], [2.518, 6.263, 5.018], [2.882, 1.336, 3.788], [10.049, 10.245, 2.491], [0.719, 7.089, 6.943], [5.897, 5.3, 2.924], [3.861, 4.235, 3.435], [6.983, 3.245, 2.182], [9.067, 9.146, 0.252], [0.298, 3.156, 5.531], [3.418, 8.368, 0.183], [6.983, 10.772, 3.579], [8.36, 0.767, 6.2], [6.315, 9.989, 0.732], [10.01, 3.345, 2.02], [1.485, 0.477, 1.553], [9.896, 5.387, 5.775], [7.57, 10.641, 8.993], [1.552, 1.245, 7.049], [1.007, 4.672, 3.787], [10.075, 2.312, 7.966], [6.079, 2.137, 4.928], [9.443, 9.156, 5.32], [10.297, 10.697, 7.779], [10.685, 7.321, 4.269], [1.876, 8.952, 4.83], [0.248, 8.085, 10.0], [4.025, 0.231, 0.039], [6.322, 2.003, 10.286], [3.164, 2.918, 1.217], [0.78, 5.658, 1.314], [3.043, 9.658, 7.136], [4.063, 1.015, 6.074], [2.455, 2.349, 9.244], [4.701, 0.216, 8.552], [5.213, 8.424, 8.982]], "Sc": [[1.185, 6.506, 9.062], [6.212, 7.225, 7.531], [1.154, 4.939, 6.185], [6.604, 4.488, 9.266], [10.432, 1.413, 1.873], [2.3, 0.037, 5.618], [6.865, 8.9, 4.713], [9.76, 4.09, 8.683], [2.041, 3.826, 10.564]], "Ta": [[3.286, 0.993, 1.62], [5.951, 0.249, 10.003], [9.597, 7.247, 6.02], [5.089, 3.783, 1.982], [8.521, 10.144, 7.421], [6.622, 3.547, 6.237], [0.119, 9.265, 3.944]]}}, "run_times": ["melt and quench on the learned potential PET-MAD-S 1.6 (with VASP's single points, to correct its pressure), 6 runs (98 to 104 atoms): 3,811 to 5,250 s each on 4 vCPUs (Intel Xeon).", "r²SCAN+rVV10 relaxation in VASP, 6 runs (98 to 104 atoms): 355 to 13,404 s each on 16 vCPUs (AMD EPYC, Intel Xeon).", "r²SCAN response to a field in VASP, 4 runs (98 to 104 atoms): 1,681 to 2,624 s each on 16 vCPUs (AMD EPYC).", "r²SCAN+rVV10 force constants in VASP, 4 runs (98 to 104 atoms): 733 to 1,282 s each on 16 vCPUs (AMD EPYC, Intel Xeon).", "r²SCAN+rVV10 elastic constants in VASP, 5 runs (98 to 104 atoms): 1,043 to 1,859 s each on 16 vCPUs (AMD EPYC, Intel Xeon).", "HSE06 levels in VASP, 4 runs (98 to 104 atoms): 241 to 282 s each on 16 vCPUs (AMD EPYC, Intel Xeon).", "r²SCAN optical spectrum in VASP, 4 runs (98 to 104 atoms): 814 to 1,038 s each on 16 vCPUs (AMD EPYC).", "r²SCAN+rVV10 elastic constants in VASP, with no result: 1,773 s on 16 vCPUs (AMD EPYC)."]}